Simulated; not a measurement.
{"fragment": "Ni(CH2CHCH2)2", "formula": "NiC6H10", "covered_by": "CH2CHCH2*, 2 in the cell, or 2.1 a nm²", "face": "NiAl(110)", "about": "Part of a network of reactions for the thermal atomic layer deposition of NiAl on itself. The slab was cut from the crystal at rev-vdW-DF2's lattice (a = 2.881 Å), and is 6.2 Å thick, with its lowest 50% of atoms held and Al and Ni outermost. In rev-vdW-DF2 it had the lowest surface energy of 8 endings of 5 low-index faces that aren't polar, each in its smallest cell, at chemical potentials midway between those of the film's equilibria with its two neighbouring solids. In rev-vdW-DF2's tests of this slab with Cl, CO and an adatom, a finer k-mesh than the energies' moved an energy of adsorption by up to 0.02 eV (1.2%), a wider cell (where the site was the same) by 0.01 eV (1.1%), and more held layers by 0.04 eV (2.9%), where the percentages are of those energies' mean size.", "method": "Plane-wave PAW DFT in our DFT code. rev-vdW-DF2 made the structures and vibrations, from starts that learned potentials proposed, and r²SCAN+rVV10, optB88-vdW and RPBE are single points on those structures. optB88-vdW is close kin to rev-vdW-DF2, so their agreement shows little. RPBE has no dispersion, so it binds large fragments too weakly, to the slab and to each other. A star marks what is adsorbed. Energies are electronic, with no zero-point energy unless they say so. PET-MAD ran with D3 dispersion. The slab is Al32Ni32, with its lowest 32 atoms held, in a cell of 0.94 nm² by 25 Å, with a dipole correction. Its k-mesh is 2×2 shifted for structures and 3×3 for energies, which are extrapolated from a Gaussian smearing of 0.2 eV. Each energy had a search for lower electronic states. rev-vdW-DF2's also tested for a magnet, and the other methods have spin only where it found one. In a bond or a structure the slab's atoms are marked (s) and the layer's (l), and z is from the slab's highest atom under the layer alone. Atoms count as bonded within 1.22 times the sum of their covalent radii plus 0.1 Å, and hollows of different stacking aren't told apart. Wavenumbers are with the slab held still, so by the reduced mass the stretch of a bond to one of its atoms is too low, by up to about half where that atom is much the lighter. The layer is held still too, so the stretch of a heavy atom's bond to one of its light atoms can be several times too low. The layer's copies are spectators, and whatever the equation names is added to them. Every structure has that same count, which stay whole on the slab but are arranged anew, and its energy is taken against the layer alone, as its own search arranged it, which needn't be the lowest way. What is added can squeeze the spectators into the rest of a small cell, which can cost more than on a wide face at this coverage. Only a metal atom that is added, bare or in a complex, may bond to spectators, and not if one of its ligands is their like. Any other bond to one counts as another species, and so as another step. Whether such a layer would form, or last at a process's temperature, isn't tested here.", "the_layer_alone_in_rev-vdW-DF2": {"copies_by_their_bonds": {"C to 1 Ni (×3)": 1, "C to 1 Al; C to 1 Ni (×2)": 1}}, "known_errors": ["Against 9 binding energies of H, O and small molecules on Ru, Rh and Ir, derived from measurements, the mean absolute error was 0.33 eV (29% of the mean size) in rev-vdW-DF2, 0.49 (43%) in r²SCAN+rVV10, 0.33 (29%) in optB88-vdW and 0.29 (25%) in RPBE. In rev-vdW-DF2, all of them were too strong. RPBE's error is mostly that of NH₃ and two alkanes, which it binds too weakly or not at all. In rev-vdW-DF2, 7 differences between them of over 0.2 eV (0.61 on average) were 25% off, and 100% had the right sign. So rev-vdW-DF2 missed our pass mark (0.2 eV and 25%, with differences under 50% off and 85% right in sign). Trends between faces are barely tested. No measured case had a halogen, a precursor or a large ligand, or was on Mo or a compound.", "In all 26 whole reactions that were checked against tabulated enthalpies (of metal halides, carbonyls and RuO₄), all four methods put the way from the gaseous precursor to the film too far uphill, by a mean 1.6 to 1.9 eV a molecule (47% to 57% of the mean size). Their spread doesn't show this error, and how it's shared among the steps is unknown.", "That check is of clean faces. Among spectators only two values were checked, water's binding among O on Ru and CO's barrier to burning among O on Rh (with 0.44 of a layer, against the measured 0.5), and the mean absolute error was 0.18 eV (20% of the mean size) in rev-vdW-DF2, 0.33 (37%) in r²SCAN+rVV10, 0.18 (21%) in optB88-vdW and 0.27 (30%) in RPBE. These are too few for a pass.", "A lower arrangement may exist. A fragment that is no step's reactant has seldom had such a start.", "Of 161 random states and tops on covered faces, a search twice as long from another seed found one lower by over 0.1 eV for 29 (18%), by 1.12 eV at most, and only a higher one for 25. It found one for 1 of the 2 that had none.", "In 14 random cases with no spin in the narrower cells, VASP's r²SCAN+rVV10 gave the saddles' heights over their two ends within 0.008 eV of this program's on average (1.0% of their mean size), and 0.04 eV at worst."], "search": "The learned potential PET-MAD relaxed 56 starts, and then 32 changes to the lowest. The starts brought the free molecule down onto the layer or into a hole in it, or took its poses from the clean face, so a lower form may lie behind a barrier. Another learned potential relaxed the lowest again. DFT relaxed 7 of the proposed structures. The given state is from one that was taken from the path of a step.", "reaction": "Ni(CH2CHCH2)2(g) → Ni(CH2CHCH2)2*", "its_energy_eV": {"covered": {"rev-vdW-DF2": -0.79, "r²SCAN+rVV10": -0.89, "optB88-vdW": -0.87, "RPBE": 1.19, "range": "2.08 eV, 222% of their mean size (0.10 eV without RPBE)", "signs": "differ, but only by RPBE's"}, "clean": {"rev-vdW-DF2": -0.97, "r²SCAN+rVV10": -1.1, "optB88-vdW": -0.99, "RPBE": 0.56}}, "rise_from_the_clean_face_eV": {"rev-vdW-DF2": 0.17, "r²SCAN+rVV10": 0.21, "optB88-vdW": 0.12, "RPBE": 0.63, "range": "0.51 eV, 181% of their mean size (0.09 eV without RPBE)", "signs": "agree"}, "entrance": "PET-MAD pressed the molecule through the layer onto the slab and lifted it off in several ways, and DFT relaxed only the highest point of the lowest one or two, with the height of its centre held and springs that keep its bonds from stretching far, which can raise it. A point whose layer then moved by over 0.8 Å is passed over, so the easiest way in may be lower. It lay 4.8 Å from the slab, and at -0.24 eV against the free molecule in rev-vdW-DF2. So no clear barrier over the gas was seen, but the potential may hide one further in.", "in_rev-vdW-DF2": {"bonded": "Ni to 2 Al and 2 Ni; C to 1 Al (×2)", "bonded_on_the_clean_face": "Ni to 2 Al and 2 Ni; C to 1 Al (×2)", "bonds_to_the_slab_Å": {"Ni1–Ni(s)": [2.42, 2.61], "Ni1–Al(s)": [2.56, 2.58], "C7–Al(s)": [2.08], "C15–Al(s)": [2.42]}, "own_bonds_Å": {"Ni1–C2": 2.09, "Ni1–C5": 2.16, "C2–C5": 1.4, "C5–C7": 1.51, "Ni1–C10": 2.17, "Ni1–C13": 2.0, "C10–C13": 1.39, "Ni1–C15": 2.21, "C13–C15": 1.45}, "bader_charge_e": -1.32, "bader_charges_e": {"Ni1": 0.02, "C2": -0.13, "C5": -0.09, "C7": -0.57, "C10": -0.15, "C13": -0.08, "C15": -0.38}, "work_function_eV": {"the_layer_alone": 4.02, "with_it": 3.76}, "to_the_nearest_spectators_Å": ["H12–H(l) 1.83", "H17–H(l) 1.89"], "structure_Å": "Ni1 0.00 0.00 1.73; C2 -1.19 -1.39 2.75; H3 -1.45 -2.25 2.13; H4 -0.63 -1.63 3.66; C5 -1.95 -0.22 2.64; H6 -1.86 0.52 3.45; C7 -3.23 -0.18 1.86; H8 -4.01 -0.80 2.35; H9 -3.67 0.84 1.87; C10 0.92 1.54 2.97; H11 0.30 2.23 3.55; H12 1.62 1.96 2.26; C13 1.09 0.22 3.40; H14 0.56 -0.11 4.30; C15 1.88 -0.73 2.64; H16 2.88 -0.37 2.34; H17 1.91 -1.73 3.08; Al(s) -1.32 1.28 -0.04; Al(s) 1.84 -1.04 0.25; Ni(s) -0.55 -1.10 -0.35; Ni(s) 1.08 1.27 -0.27; Al(s) -3.07 -1.01 -0.04; H(l) 1.78 3.78 2.41; H(l) 2.83 -3.21 2.34"}, "run_times": ["a search for a fragment's layers with the learned potential PET-MAD (144 atoms): 3,710 s on 16 vCPUs (Intel Xeon).", "anneals by molecular dynamics, and relaxations with a learned potential, and not DFT (80 atoms): 106 s on one shared H100.", "relaxations with a learned potential, and not DFT, 2 runs (80 to 97 atoms): 1 to 2 s each on one shared H100.", "rev-vdW-DF2 relaxation of a slab in our DFT code, 12 runs (80 to 97 atoms): 46 to 586 s each on 16 vCPUs (AMD EPYC, Intel Xeon).", "rev-vdW-DF2 single point on a slab in our DFT code, with a search for lower electronic states, 7 runs (80 to 97 atoms): 20 to 443 s each on 16 vCPUs (AMD EPYC, Intel Xeon).", "a search for a fragment's poses with the learned potential PET-MAD (81 atoms): 449 s on 16 vCPUs (AMD EPYC).", "a search for a fragment's poses among spectators with the learned potential PET-MAD (97 atoms): 711 s on 16 vCPUs (Intel Xeon).", "r²SCAN+rVV10 single point on a slab in our DFT code, with a search for lower electronic states, 4 runs (80 to 97 atoms): 130 to 157 s each on 16 vCPUs (AMD EPYC, Intel Xeon).", "optB88-vdW single point on a slab in our DFT code, with a search for lower electronic states, 4 runs (80 to 97 atoms): 39 to 81 s each on 16 vCPUs (AMD EPYC, Intel Xeon).", "RPBE single point on a slab in our DFT code, with a search for lower electronic states, 4 runs (80 to 97 atoms): 35 to 104 s each on 16 vCPUs (AMD EPYC, Intel Xeon).", "rev-vdW-DF2 force constants of an adsorbate by finite differences in our DFT code, 3 runs (97 atoms): 280 to 508 s each on 16 vCPUs (AMD EPYC).", "rev-vdW-DF2 relaxation with a molecule's height held in our DFT code, with the learned potential PET-MAD choosing the steps, 2 runs (97 atoms): 134 to 158 s each on 16 vCPUs (AMD EPYC, Intel Xeon)."]}